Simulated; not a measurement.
{"formula": "Sc3Ru2Ag", "space_group": "P4/mmm", "property": "plasma frequency and Fermi velocity", "method": {"name": "r²SCAN", "program": "The DFT code and BoltzTraP2 26.3.1", "known_error": "In our tests on 28 metals, its plasma frequencies missed the measured ones by 13% in the median and were mostly too high, most of all in the magnets Fe and FeSn, at 1.7 and 2.6 times the measured."}, "notes": ["BoltzTraP2 interpolated the bands from 1155 irreducible k-points. The sums over the Fermi surface are at 300 K, without spin–orbit coupling. The plasma frequency is Drude's, unscreened. All electrons are taken to have one mean free path λ, which isn't calculated. Correlations that make electrons heavier are left out."], "values": {"plasma_frequency_eV": 4.56, "rms_fermi_velocity_1e5_m_per_s": 5.5, "resistivity_times_mean_free_path_1e-16_ohm_m2": 14.0, "lowest_plasma_frequency_eV": 3.62, "highest_plasma_frequency_eV": 6.01, "resistivity_times_mean_free_path_along_best_axis_1e-16_ohm_m2": 8.95, "resistivity_times_mean_free_path_along_worst_axis_1e-16_ohm_m2": 19.6}, "structure": {"cell": {"a": 3.245, "c": 9.973}, "sites": [["Sc", "1a", 0, 0, 0], ["Sc", "2g", 0, 0, 0.3086], ["Ru", "2h", 0.5, 0.5, 0.1634], ["Ag", "1d", 0.5, 0.5, 0.5]], "relaxed_in": "r²SCAN", "starting_structure": "a calculated one, made by putting other elements into a structure from the Materials Project or the Crystallography Open Database and relaxing it with the learned potential PET-OMat"}, "ground_state": {"method": "r²SCAN", "program": "dft", "energy_above_hull_meV_per_atom": 0, "magnetic_order": "none"}, "notes_on_the_results": {"notes": ["The plasma frequency is 3.62 eV in the ab plane and 6.01 along c, with a root mean square of 4.56. On their own k-mesh, these sums have 0.46 states per eV and atom at the Fermi level.", "The resistivity times λ is 19.6 × 10⁻¹⁶ Ω m² in the ab plane and 8.95 along c, with a harmonic mean of 14.0."]}, "run_times": {"this_property": ["r²SCAN single point with band energies, 5 runs (6 atoms, 432 k-points): from 14 s (bands at 84 k-points) to 21 s (bands at 320 k-points) on 4 vCPUs (AMD EPYC), summing to 90 s.", "r²SCAN single point with band energies, 2 runs (6 atoms, 432 k-points): 11 s (bands at 462 k-points) and 22 s (bands at 1,155 k-points) on 16 vCPUs (AMD EPYC).", "BoltzTraP2, band interpolation and Boltzmann transport, 4 runs (6 atoms, 6 bands): from 7 s (84 irreducible k-points) to 14 s (1,155 irreducible k-points) on 4 vCPUs (AMD EPYC), summing to 37 s.", "Together these used 17 vCPU-minutes."]}}